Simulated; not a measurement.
{"formula": "Ba2YNbO6", "space_group": "Pn-3", "property": "refractive index and optical absorption", "method": {"name": "r²SCAN by independent particles, moved to HSE06's gap, without excitons, local fields, phonons or spin–orbit coupling", "program": "dft", "known_error": "In our tests on 54 crystals with direct gaps over 1.2 eV, it missed the refractive index measured below the gap by 3% on average, while Abbe numbers were about a quarter too high, and absorption near the edge was often only half the measured."}, "notes": ["The onsets share the error of HSE06's gap. In our tests on 35 oxides of early transition metals to which it gave over 4 eV, HSE06's gap was always wider than the measured one, mostly an edge of absorption, by 1.0 eV on average.", "The remaining notes are on the crystal's structure and ground state.", "In a wide-gap oxide of Ti, V, Nb, Ta, Mo or W, the gap in r²SCAN is typically 0 to 15% below the measured edge of absorption, by our tests."], "structure": {"origin_choice": 2, "cell": {"a": 8.46}, "sites": [["Ba", "2a", 0.25, 0.25, 0.25], ["Ba", "6d", 0.25, 0.75, 0.75], ["Y", "4b", 0, 0, 0], ["Nb", "4c", 0.5, 0.5, 0.5], ["O", "24h", 0.0038, 0.5039, 0.7642]], "relaxed_in": "r²SCAN", "starting_structure": "a calculated one from the Materials Project"}, "values": {"refractive_index_at_long_wavelengths": 2.05, "electronic_permittivity": 4.21, "refractive_index_at_589_nm": 2.1, "abbe_number": 31, "onset_of_direct_absorption_at_1_per_μm_eV": 4.77, "onset_above_band_gap_eV": 0.26, "onset_of_direct_absorption_at_10_per_μm_eV": 4.96, "direct_absorption_at_589_nm_per_μm": 0, "efficiency_of_an_ideal_solar_cell_0.5_μm_thick_by_direct_absorption_percent": 0.0}, "ground_state": {"method": "r²SCAN", "program": "dft", "energy_above_hull_meV_per_atom": 0, "magnetic_order": "none"}, "notes_on_the_results": {"notes": ["Every transition is moved up by 0.97 eV, which makes the least direct gap 4.50 eV, as in HSE06. That is also its band gap. The calculated cell is nearly 4 copies of a smaller one, whose bands it folds together, so the least direct gap here may be an indirect gap of that smaller cell.", "The transition across r²SCAN's least direct gap, at Γ in this cell's folded zone, is forbidden or nearly so: its Kane energy 2|p|²/m is under 0.01 eV. The first transition at that point whose mean Kane energy is 1 eV or more lies 0.26 eV higher.", "Up to 12 eV, the mean ε₂, smoothed by 0.1 eV, has peaks of 6.6 at 6.2 eV, 4.6 at 8.3 eV, 6.3 at 9.4 eV and 6.3 at 10.8 eV.", "The remaining notes are on the crystal's structure and ground state.", "The crystal's structure is within 0.1 Å of space group Fm-3m."]}, "run_times": {"this_property": ["HSE06 single point with band energies (40 atoms, 3×3×3 k-mesh, bands at 3 k-points): 57 s on 32 vCPUs (Intel Xeon).", "r²SCAN single point with independent-particle optics (40 atoms, 32 k-points, 366 bands, k·p interpolation between the k-points): 3.4 min on 4 vCPUs (Intel Xeon).", "r²SCAN single point with independent-particle optics (40 atoms, 32 k-points, 1 k-point for the optics, 151 empty bands): 53 s on 4 vCPUs (Intel Xeon).", "Together these used 48 vCPU-minutes."]}}